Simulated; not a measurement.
{"formula": "RbNbOI4", "space_group": "C2", "property": "relaxed structure and formation energy", "method": {"name": "r²SCAN+rVV10", "program": "our DFT code", "known_error": "On layered crystals in our tests, it missed measured formation enthalpies by 0.08 eV per atom and volumes by 1.9% on average. Its competing phases and elements may have used any of our builds. Put on one zero, their energies agreed within 0.13 meV per atom in nine of ten, but about one magnetic run in fifty ended in another state."}, "notes": ["A learned potential took the relaxation's first steps, and DFT finished it. No distortion of lower symmetry was looked for, except any that an order of spins or orbitals brings, so the crystal may be unstable against one.", "The values with spin–orbit coupling rest on a further run, with no atom moved. All the others leave it out. In our tests on six compounds, our DFT code and VASP differed by 0.01 eV per atom on average in the coupling's effect on the formation energy.", "The hull is built from a list of measured and predicted phases of these elements, in the same method. Most of those were relaxed by a learned potential and then loosely by DFT, which in a few left the potential's cell as it was.", "In our tests the cohesive energies of 22 transition metals missed by 0.4 eV per atom on average, and a compound carries its elements' errors in proportion.", "A label such as I1 counts that element's sites, in the structure's order.", "The formation energy is relative to bcc Rb, bcc Nb, O₂ molecules and solid I₂.", "Our list of phases has no other structure of this formula, so none was compared.", "With spin–orbit coupling a gap in r²SCAN+rVV10 is usually too narrow, so it needn't be nearer the real one than the gap without."], "caution": "Some of these results are doubtful; see the notes after them.", "structure": {"cell": {"a": 14.423, "b": 4.119, "c": 8.389, "beta": 107.33}, "sites": [["Rb", "2a", 0, 0, 0], ["Nb", "2b", 0, 0.5763, 0.5], ["O", "2b", 0, 0.0018, 0.5], ["I", "4c", 0.1417, 0.4965, 0.3405], ["I", "4c", 0.1464, 0.4985, 0.8036]], "relaxed_in": "r²SCAN+rVV10", "before_relaxation": {"source": "a calculated one, made by putting other elements into a structure from the Materials Project or the Crystallography Open Database and relaxing it with the learned potential PET-OMat", "space_group": "C2", "cell": {"a": 15.337, "b": 4.224, "c": 8.701, "beta": 106.48}, "sites": [["Rb", "2a", 0, 0, 0], ["Nb", "2b", 0, 0.582, 0.5], ["O", "2b", 0, 0.004, 0.5], ["I", "4c", 0.1337, 0.4987, 0.342], ["I", "4c", 0.1369, 0.5024, 0.7905]]}}, "values": {"formation_energy_eV_per_atom": -1.344, "energy_above_hull_meV_per_atom": 11, "cohesive_energy_eV_per_atom": 3.67, "band_gap_eV": 1.01, "gap_is_direct": false, "least_direct_gap_eV": 1.05, "density_g_per_cm3": 4.9, "volume_Å3_per_atom": 33.98, "magnetic_order": "none", "formation_energy_with_spin_orbit_eV_per_atom": -1.334, "band_gap_with_spin_orbit_eV": 0.91, "least_direct_gap_with_spin_orbit_eV": 0.91, "dimensions_of_bonding": 2, "is_polar": true, "nearest_neighbours_Å": {"Nb–O": 1.75, "Nb–I": 2.78, "Rb–I": 3.61}, "neighbours": {"Rb": "8 I at 3.61 to 3.68 Å [RbI₈ cube]", "Nb": "2 O at 1.75 and 2.37 Å (180° apart) and 4 I (2 at 2.78 and 2 at 2.80 Å) [NbO₂I₄ octahedron, uneven bonds, angles 83 to 97°]", "O": "2 Nb at 1.75 and 2.37 Å (180° apart)", "I1": "1 Nb at 2.78 Å and 2 Rb at 3.61 and 3.63 Å", "I2": "1 Nb at 2.80 Å and 2 Rb at 3.67 and 3.68 Å"}, "lowest_mixture_of_other_formulas": [{"formula": "RbNbI6", "space_group": "C2/c", "share_of_atoms": 0.571, "formation_energy_eV_per_atom": -0.827, "structure_is_by_analogy": true}, {"formula": "NbO2I", "space_group": "Pnma", "share_of_atoms": 0.286, "formation_energy_eV_per_atom": -2.233, "structure_is_from": "the Materials Project"}, {"formula": "RbI", "space_group": "Fm-3m", "share_of_atoms": 0.143, "formation_energy_eV_per_atom": -1.71, "structure_is_from": "the Materials Project"}], "energy_above_that_mixture_meV_per_atom": 11}, "notes_on_the_results": {"notes": ["Through its 2 O and 4 I, Nb shares corners with 2 Nb (Nb–O–Nb 180°). That count leaves out Rb.", "The strongest bonds, judged by their lengths, form layers, and the shortest contact between those is I–I at 4.02 Å.", "No moments survive from a start with parallel spins.", "The band gap is indirect, from a point near k = (0.76, 0, −0.3) to Γ. The least direct gap lies at Γ. Here k is in the reciprocal axes of the conventional cell.", "At its size, the gap in r²SCAN+rVV10 is typically 20 to 40% too narrow, by our tests, and can be under half the real one."]}, "run_times": {"relaxation_and_ground_state": ["Our DFT code, r²SCAN+rVV10 single point, 2 runs (7 atoms): 11 s (30 k-points) and 23 s (36 k-points, spin-polarised) on 4 vCPUs (Intel Xeon).", "Our DFT code, r²SCAN+rVV10 relaxation (7 atoms, 36 k-points, 7 steps): 28 s on 4 vCPUs (Intel Xeon).", "Our DFT code, r²SCAN+rVV10 relaxation (7 atoms, 200 k-points, 4 steps): 24 s on 16 vCPUs (Intel Xeon).", "Our DFT code, r²SCAN+rVV10 single point with band energies (7 atoms, 36 k-points, bands at 98 k-points): 15 s on 16 vCPUs (Intel Xeon).", "Our DFT code, r²SCAN+rVV10 single point with band energies, 2 runs (7 atoms, 36 k-points): 16 s (bands at 10 k-points) and 23 s (bands at 31 k-points) on 4 vCPUs (Intel Xeon).", "Our DFT code, r²SCAN+rVV10+SOC single point with band energies, 2 runs (7 atoms, 30 k-points): 6 s (bands at 12 k-points) and 35 s (with a search for the band edges over many further k-points) on 16 vCPUs.", "Together these used 28 vCPU-minutes."]}}